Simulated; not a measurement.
{"formula": "NiPd2Sn4", "space_group": "C2/m", "property": "optical response and colour of a metal", "method": {"name": "r²SCAN", "program": "dft", "known_error": "In our tests on 21 metals, its reflectance near 633 nm missed the measured one by 4 percentage points in the median, but by 19 to 28 in copper, TiN and AuAl₂, and in an earlier test by 38 in VN."}, "notes": ["The spectrum is that of independent particles, without local fields or spin–orbit coupling. The free electrons' damping isn't calculated, but taken as 0.1 eV. The transitions between bands are smeared by 0.1 eV, and their lifetimes, which would smooth peaks and dips, are left out.", "A reflectance is a flat surface's at normal incidence, and the colour is that of its mirror reflection in daylight. They and ε are means over polarisations. The film is free-standing and has that mean ε, and the sunlight is AM1.5G. The sphere is far smaller than the wavelength, and a value for a range is a mean over photon energy.", "The lowest plasmon is taken as the first energy at which ε₁ rises through zero with an ε₂ under 2, or under 5 if that zero is sharp. The strongest peak of energy loss can lie far higher. Over 8 eV ε₁ often grazes zero, so the plasmon can be many eV wide, and another zero could have counted. Its energy hasn't been tested against measurement."], "caution": "The crystal's structure or ground state is in some doubt; see the notes after the results.", "structure": {"cell": {"a": 13.024, "b": 3.754, "c": 6.587, "beta": 118.55}, "sites": [["Ni", "2a", 0, 0, 0], ["Pd", "4i", 0.2503, 0, 0.2834], ["Sn", "4i", 0.0963, 0, 0.4458], ["Sn", "4i", 0.3741, 0, 0.0472]], "relaxed_in": "r²SCAN", "starting_structure": "a calculated one from the Alexandria database"}, "values": {"unscreened_plasma_energy_of_free_electrons_eV": 5.55, "least_unscreened_plasma_energy_over_polarisations_eV": 4.29, "polarisation_of_plasmon_and_onset": "in the direction in which the crystal conducts best", "lowest_plasmon_eV": 14.63, "interband_onset_eV": null, "reflectance_percent": {"450 nm": 61, "550 nm": 62, "633 nm": 62, "650 nm": 61}, "permittivity_at_633_nm": {"ε1": -3.1, "ε2": 24}, "interband_ε2": {"0.5 eV": 68, "0.75 eV": 59, "1 eV": 40, "1.25 eV": 32, "1.5 eV": 25, "2 eV": 24, "3 eV": 15, "5 eV": 6.3}, "plasmonic_quality_−ε1/ε2_at_633_nm": 0.13, "colour_CIELAB": {"L*": 83, "a*": -1, "b*": 1, "C*": 1}, "sunlight_absorbed_by_an_opaque_piece_percent": 33, "daylight_through_a_10_nm_film_percent": 18, "width_of_hyperbolic_range_eV": 0.0, "absorption_of_a_small_sphere_in_water_um2_per_um3": {"400 to 700 nm": 13, "700 to 1350 nm": 3.9}, "mean_interband_ε2_from_800_to_2500_nm": 44}, "ground_state": {"method": "r²SCAN", "program": "dft", "energy_above_hull_meV_per_atom": 55, "magnetic_order": "none"}, "notes_on_the_results": {"notes": ["The free electrons' plasma energy is 5.55 eV (6.5 along b, 5.6 at 12° from c and 4.3 at 40° from a). The plasmon is given for light polarised in the direction in which the crystal conducts best. With the transitions between bands, the lowest plasmon lies at 14.63 eV, where that polarisation's ε₁ rises through zero and ε₂, with the free electrons' part, is 0.90.", "For light polarised in the direction in which the crystal conducts best, the ε₂ of the transitions between bands is already over 1 at 0.3 eV, the lowest energy that is looked at, so no onset is given. A clear window, in which it stays under 1 just above the plasmon, is looked for only where the plasmon lies under 5 eV.", "At 633 nm, by axis, ε is −10 + 16i along b, −6.4 + 28i at 6° from c and 7.4 + 28i nearly perpendicular to the bc plane. Depending on the polarisation, the reflectance runs from 56 to 65%, a contrast of 9 points.", "The absorption of a small sphere of it in water has no strong, clear peak between 0.5 and 5 eV, but rises to 86 μm² per μm³ by 5 eV. The sphere's plasmon needs ε₁ near −3.5 and a small ε₂.", "From 0.70 eV to 2.20 eV, ε₁ is negative for one polarisation and positive for another. But to count as hyperbolic it has to be larger in size than ε₂ in both, and no such range is 0.05 eV wide. Within that stretch it comes nearest at 1.88 eV, where ε is −12 + 16i along b and 7.8 + 26i nearly perpendicular to the bc plane.", "The remaining notes are on the crystal's structure and ground state.", "The crystal's relaxation began in space group P-1 with 7 atoms in the primitive cell, and ended within 0.03 Å of the higher symmetry of space group C2/m.", "Another structure of this formula, one from Alexandria in space group R-3m, lies 21 meV per atom below the crystal."]}, "run_times": {"this_property": ["r²SCAN single point with independent-particle optics (7 atoms, 490 k-points, 245-point k-mesh for the optics, 114 bands, k·p interpolation between the k-points): 36 s on 16 vCPUs (AMD EPYC)."]}}